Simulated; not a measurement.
{"formula": "Zr3Fe8Ge", "space_group": "R3m", "property": "electric field gradients and quadrupole couplings", "method": {"name": "r²SCAN", "program": "dft", "known_error": "In our tests on 74 crystals, none a known magnet or with a U, 83 quadrupole couplings lay typically 10% from the measured ones, but small ones can be far off, and in four salts with nearly degenerate d orbitals Fe's Mössbauer splittings were mostly 1.6 to 3 times too large."}, "notes": ["The gradients are for atoms at rest. Vzz is the tensor's principal value of largest size. A coupling is the size of eQVzz/h, for the isotope's tabulated quadrupole moment Q (Stone, IAEA, INDC(NDS)-0833, 2021). A site's number counts its element's sites in the structure's order.", "The gradients are those of the magnetic state, whose order, uneven filling of the orbitals or slight distortion can give a site a gradient or an asymmetry that the structure's symmetry forbids. Where it makes a site's atoms differ, the largest is given. An NQR line leaves out the hyperfine field of that order, which would split it.", "The remaining notes are on the crystal's structure and ground state.", "r²SCAN puts the magnetic metals Cr, Fe and Co too low in energy beside many of their compounds, so one that has been made can seem unstable, most of all where that element is among its competing phases.", "r²SCAN can give a metal moments that are too large, or that the real one lacks, and can choose the wrong order."], "values": {"sites": {"Zr1": {"Vzz_1e21_V_per_m2": -1.31, "asymmetry": 0.0, "isotope": "91Zr", "quadrupole_coupling_size_MHz": 5.56, "highest_NQR_line_MHz": 1.67}, "Zr2": {"Vzz_1e21_V_per_m2": -0.34, "asymmetry": 0.0, "isotope": "91Zr", "quadrupole_coupling_size_MHz": 1.45, "highest_NQR_line_MHz": 0.436}, "Zr3": {"Vzz_1e21_V_per_m2": 2.5, "asymmetry": 0.0, "isotope": "91Zr", "quadrupole_coupling_size_MHz": 10.6, "highest_NQR_line_MHz": 3.19}, "Fe1": {"Vzz_1e21_V_per_m2": -8.36, "asymmetry": 0.0}, "Fe2": {"Vzz_1e21_V_per_m2": -6.19, "asymmetry": 0.0}, "Fe3": {"Vzz_1e21_V_per_m2": -7.17, "asymmetry": 0.18}, "Fe4": {"Vzz_1e21_V_per_m2": -7.54, "asymmetry": 0.35}, "Ge": {"Vzz_1e21_V_per_m2": -1.94, "asymmetry": 0.0, "Vzz_axis": "along c (towards a neighbouring Zr)", "isotope": "73Ge", "quadrupole_coupling_size_MHz": 9.18, "highest_NQR_line_MHz": 1.53}}}, "structure": {"cell": {"a": 4.965, "c": 24.267}, "sites": [["Zr", "3a", 0, 0, 0], ["Zr", "3a", 0, 0, 0.1279], ["Zr", "3a", 0, 0, 0.5075], ["Fe", "3a", 0, 0, 0.3151], ["Fe", "3a", 0, 0, 0.8154], ["Fe", "9b", 0.1668, 0.8332, 0.3982], ["Fe", "9b", 0.1674, 0.8326, 0.8989], ["Ge", "3a", 0, 0, 0.6305]], "relaxed_in": "r²SCAN", "starting_structure": "a calculated one from the Alexandria database"}, "ground_state": {"method": "r²SCAN", "program": "dft", "energy_above_hull_meV_per_atom": 115, "magnetic_order": "ferrimagnetic"}, "notes_on_the_results": {"notes": ["By Löwdin's projections, Ge's p orbital along the axis of Vzz holds 1.13 electrons, and the two across it 1.10 each on average. These counts move charge from anions to cations, so they compare only between sites with like neighbours, and to about 0.03 electron. In our tests an imbalance of under 0.2 electron followed the gradient poorly.", "At Zr1, Zr2, Zr3, Fe1, Fe2, Fe3 and Fe4, a coarser mesh of k-points may change the gradient by up to a quarter, or by 0.04 × 10²¹ V/m² where it is small."]}, "run_times": {"this_property": ["r²SCAN single point with electric field gradients, 2 runs (12 atoms, spin-polarised): 60 s (500 k-points) and 3.4 min (1,323 k-points) on 16 vCPUs (Intel Xeon).", "r²SCAN single point (12 atoms, 512 k-points, spin-polarised): 94 s on 16 vCPUs (Intel Xeon).", "Together these used 95 vCPU-minutes."]}}